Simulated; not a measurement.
{"formula": "SrTiIr2Al", "space_group": "I-4m2", "property": "Bader charges", "method": {"name": "r²SCAN, with Bader's analysis of the density", "program": "our DFT code", "known_error": "In our tests on over 100 crystals, our DFT code's and VASP's mean charges of an element differed by 0.01 e in the median, and by about 0.3 e at most, in perchlorates, where our DFT code's match a calculation with all the electrons."}, "notes": ["A Bader charge is not an oxidation state: in a salt it's usually smaller, and in an alloy it also counts how the atoms share the space.", "Our own script averages the atoms' charges, and gives any maximum of the density on a bond between two like atoms of a non-metal or metalloid to those atoms.", "Electrons between the atoms, as in an electride, count as an atom's unless the density has a maximum there.", "The values leave out spin–orbit coupling."], "structure": {"cell": {"a": 4.184, "c": 11.112}, "sites": [["Sr", "2a", 0, 0, 0], ["Ti", "2c", 0, 0.5, 0.25], ["Ir", "4e", 0, 0, 0.381], ["Al", "2d", 0, 0.5, 0.75]], "relaxed_in": "r²SCAN", "starting_structure": "a calculated one from the Alexandria database"}, "values": {"mean_charges_e": {"Sr": 1.35, "Ti": 1.4, "Ir": -2.31, "Al": 1.86}, "mean_basin_volumes_Å3": {"Sr": 17.3, "Ti": 10.9, "Ir": 30.9, "Al": 7.2}}, "ground_state": {"method": "r²SCAN", "program": "our DFT code", "energy_above_hull_meV_per_atom": 85, "magnetic_order": "none"}, "run_times": {"this_property": ["Our DFT code, r²SCAN single point with Bader charges (5 atoms, 864 k-points): 19 s on 4 vCPUs (AMD EPYC)."]}}